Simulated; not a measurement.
{"formula": "InGa3N4", "space_group": "Cm", "property": "surface energy and band edges", "of": {"face": "(0 0 1)", "terminations": ["Ga, with N at 0.54 Å and N at 1.01 Å beneath it as cut", "In, with N at 1.29 Å beneath it as cut"]}, "method": {"name": "r²SCAN on a slab, with HSE06 for the band edges that are marked so", "program": "dft", "known_error": "We haven't tested such a face's values against measurement."}, "notes": ["The surface stress is rough: in our test on one face of a metal, it went from 0.8 to 1.9 N/m with the mesh and the thickness.", "The cut breaks 10.2 In–N (2.12 to 2.13 Å) and 5.1 Ga–N (2.02 Å) bonds per nm², for the two new faces together.", "The slab's two sides differ, so its energy and stress are their means, and any pair of numbers is in the order of the terminations.", "The slab is bare and stoichiometric. A learned potential (PET-OMat) chose its cut and starting positions, from which r²SCAN relaxed it, with its middle held. A reconstruction may have been missed.", "The remaining notes are on the crystal's structure and ground state.", "The gap in r²SCAN is typically 20 to 30% too narrow, by our tests."], "caution": "Some of these results are doubtful; see the notes after them.", "structure": {"cell": {"a": 12.063, "b": 3.266, "c": 5.681, "beta": 117.8}, "sites": [["In", "2a", 0, 0, 0], ["Ga", "2a", 0.2459, 0, 0.5812], ["Ga", "2a", 0.4981, 0, 0.5038], ["Ga", "2a", 0.7542, 0, 0.0913], ["N", "2a", 0.1994, 0, 0.1997], ["N", "2a", 0.4265, 0, 0.7427], ["N", "2a", 0.6864, 0, 0.6925], ["N", "2a", 0.9374, 0, 0.2919]], "relaxed_in": "r²SCAN", "starting_structure": "an ordered model of a disordered alloy, made by putting other elements into a structure from the Materials Project or the Crystallography Open Database and relaxing it with the learned potential PET-OMat", "slab": {"atoms": 32, "thickness_A": 20.1, "surface_cell": {"a": 3.27, "b": 6.25, "gamma": 74.8}}}, "values": {"mean_surface_energy_J_per_m2": 2.28, "ionisation_energy_eV": null, "electron_affinity_eV": null, "mean_tensile_surface_stress_averaged_over_directions_N_per_m": 1.1, "outer_atoms_move_out_from_slab_middle_A": [{"Ga": -0.43}, {"In": -0.08}]}, "ground_state": {"method": "r²SCAN", "program": "dft", "energy_above_hull_meV_per_atom": 55, "magnetic_order": "none"}, "notes_on_the_results": {"notes": ["Once relaxed, the slab seems to have an electric field inside, which tilts its levels from one face to the other. So its levels are unreliable, and aren't given as values.", "Relaxing moves In atoms by up to 1.2 Å, so the values are of a face that has rearranged, and may no longer end as it was cut.", "The slab has no gap, because its faces have states of their own or charge passes between them. Moments or a larger reconstruction could open a gap and lower the energy.", "Another cut of this face, which the learned potential puts about as low or lower, wasn't calculated to the end or failed a check."]}, "run_times": {"this_property": ["The learned potential PET-OMat, first guess at the structure, which DFT may not use (8 atoms): 11 s on 4 vCPUs (AMD EPYC).", "The learned potential PET-OMat, screening and relaxations of candidate slabs, 4 runs (at most 128 atoms): from 47 s (1 face) to 4.1 min (14 faces) on 16 vCPUs, summing to 6.7 min.", "r²SCAN relaxation in a fixed cell, 7 runs (cell with vacuum): from 17 s (32 atoms, 9 k-points, 5 steps) to 74 s (32 atoms, 72 k-points, 5 steps) on 16 vCPUs (AMD EPYC), summing to 4.2 min.", "r²SCAN single point, 20 runs: from 15 s (24 atoms, 28 k-points, cell with vacuum) to 2.2 min (64 atoms, 90 k-points, cell with vacuum) on 16 vCPUs (AMD EPYC), summing to 16 min.", "r²SCAN single point, 6 runs: from 9 s (8 atoms, 120 k-points) to 19 s (16 atoms, 80 k-points) on 4 vCPUs (AMD EPYC), summing to 72 s.", "r²SCAN single point with band energies, 2 runs (cell with vacuum): 41 s (48 atoms, 16 k-points, bands at 20 k-points) and 2.2 min (88 atoms, 8 k-points, bands at 22 k-points) on 16 vCPUs (AMD EPYC).", "r²SCAN single point with band energies, 2 runs (8 atoms, bands at 1 k-point): 6 s (80 k-points) and 9 s (225 k-points) on 4 vCPUs (AMD EPYC).", "HSE06 single point with band energies (8 atoms, 225 k-points, bands at 1 k-point): 13 s on 16 vCPUs (AMD EPYC).", "HSE06 single point, 3 runs (cell with vacuum): from 3.9 min (32 atoms, 4 k-points) to 13 min (56 atoms, 6 k-points) on 16 vCPUs (AMD EPYC), summing to 26 min.", "Together these used 15 vCPU-hours.", "These runs were for 6 cuts of its faces together."]}}